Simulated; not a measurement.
{"formula": "Rb2SiAs2", "space_group": "Ibam", "property": "Bader charges", "method": {"name": "r²SCAN+rVV10, with Bader's analysis of the density", "program": "our DFT code", "known_error": "In our tests on over 100 crystals, our DFT code's and VASP's mean charges of an element differed by 0.01 e in the median, and by about 0.3 e at most, in perchlorates, where our DFT code's match a calculation with all the electrons."}, "notes": ["A Bader charge is not an oxidation state: in a salt it's usually smaller, and in an alloy it also counts how the atoms share the space.", "Our own script averages the atoms' charges, and gives any maximum of the density on a bond between two like atoms of a non-metal or metalloid to those atoms.", "The remaining notes are on the crystal's structure and ground state.", "The gap in r²SCAN+rVV10 is typically 20 to 30% too narrow, by our tests."], "structure": {"cell": {"a": 7.221, "b": 13.758, "c": 6.374}, "sites": [["Rb", "8j", 0.1618, 0.3549, 0], ["Si", "4a", 0, 0, 0.25], ["As", "8j", 0.162, 0.0966, 0]], "relaxed_in": "r²SCAN+rVV10", "starting_structure": "a calculated one from the Materials Project"}, "values": {"mean_charges_e": {"Rb": 0.76, "Si": 1.09, "As": -1.31}, "mean_basin_volumes_Å3": {"Rb": 30.4, "Si": 13.6, "As": 41.9}}, "ground_state": {"method": "r²SCAN+rVV10", "program": "our DFT code", "energy_above_hull_meV_per_atom": 0, "magnetic_order": "none"}, "run_times": {"this_property": ["Our DFT code, r²SCAN+rVV10 single point with Bader charges (10 atoms, 135 k-points): 27 s on 4 vCPUs (AMD EPYC)."]}}